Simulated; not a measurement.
{"formula": "CuBS2", "space_group": "I-42d", "property": "effective masses", "method": {"name": "r²SCAN without spin–orbit coupling or phonons, as the bare bands' conductivity masses, averaged over each edge's carriers at 300 K", "program": "The DFT code and BoltzTraP2 26.3.1", "known_error": "In our tests against HSE06 with spin–orbit coupling, r²SCAN's mean masses were 8% off for the electrons of 12 semiconductors and 13% off for the holes of nine, which were mostly too light."}, "notes": ["A carrier's mass is the harmonic mean over directions.", "The distance to the next band is the least at one k-point, among the states within 0.1 eV of the edge.", "The remaining notes are on the crystal's structure and ground state.", "r²SCAN puts Cu's and Ag's filled d levels too high, so such a compound's gap is typically 0.6 to 1.1 eV too narrow, and can close."], "structure": {"cell": {"a": 4.988, "c": 9.041}, "sites": [["Cu", "4a", 0, 0, 0], ["B", "4b", 0, 0, 0.5], ["S", "8d", 0.303, 0.25, 0.125]], "relaxed_in": "r²SCAN", "starting_structure": "a calculated one from the Materials Project"}, "values": {"electron_mass_mₑ": 0.45, "electron_masses_by_direction_mₑ": {"in the ab plane": 0.38, "along c": 0.76}, "electron_density_of_states_mass_mₑ": 0.47, "effective_density_of_conduction_states_at_300_K_per_cm3": 8.1e+18, "conduction_bottom_at": "Γ", "distance_to_the_next_conduction_band_eV": 1.14, "hole_mass_mₑ": 0.98, "hole_masses_by_direction_mₑ": {"in the ab plane": 1.0, "along c": 0.91}, "hole_density_of_states_mass_mₑ": 0.96, "effective_density_of_valence_states_at_300_K_per_cm3": 2.4e+19, "valence_top_at": "Γ", "distance_to_the_next_valence_band_eV": 0.23}, "ground_state": {"method": "r²SCAN", "program": "dft", "energy_above_hull_meV_per_atom": 0, "magnetic_order": "none"}, "run_times": {"this_property": ["r²SCAN single point with band energies, 4 runs (8 atoms, 75 k-points): from 5 s (bands at 50 k-points) to 13 s (bands at 260 k-points) on 4 vCPUs (AMD EPYC), summing to 34 s.", "r²SCAN single point with band energies, 2 runs (8 atoms, 75 k-points, bands at 320 k-points): 6 to 9 s each on 16 vCPUs.", "BoltzTraP2, band interpolation and Boltzmann transport (8 atoms, 4 bands, 524 irreducible k-points): 26 s on 4 vCPUs (AMD EPYC).", "Together these used 8.0 vCPU-minutes."]}}